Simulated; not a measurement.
{"material": "amorphous SiO₂/largely crystalline HfO₂ with an oxide layer of 75% Nb and 25% Sr", "family": "dipole layers between amorphous silica and largely crystalline hafnia", "design": {"dopant": "Sr", "codopant": "Nb", "share": 75}, "added_cations_1e14_per_cm2": {"Nb": 5.44, "Sr": 1.81}, "method": "Learned potentials made this structure. NEP89 quenched the two films, and PET-MAD relaxed them, and then, with every mass set to 25 u, melted the middle of the stack at 5000 K, held it at 3200 K for 4.5 ps, cooled it to 1400 K in 9 ps and then to 100 K, and relaxed it. r²SCAN in our DFT code at 500 eV (PAW, Γ point, dipole correction) then relaxed it for up to 12 steps, towards 0.12 eV/Å. Atoms tagged 0 stayed where the potentials put them, and those tagged 2 moved as one body. The undoped stacks' and crystalline oxides' values were calculated beforehand in our DFT code, with the same PAW files. A threshold shift is the vacuum step of a blank, which is the same stack with a layer of HfO₂, less this stack's.", "check_against_measurements": {"summary": "This method missed its check against measured shifts twice. At first, against the stack with no layer, only three of La, Al, Y, Mg and Sc had the right sign, where four were asked. The blank was brought in after that, and Ti, Ta, Sr and three lanthanides were tried, the last with Y standing in for them in the melt. Differences between layers were then 0.32 V off (root mean square), where 0.25 was allowed and predicting no change gives 0.44. Against the blank, ten of the 11 shifts were too negative, and two of the three measured as positive weren't reproduced. The most negative shift was about twice the largest reported for it, and for the four new elements with negative measured shifts, differences were no better than predicting none. So the check supports a large change's direction, and not its size. Most measured doses are unknown, and two values are inferred from abstracts. The other elements, and the gap, thickness and energy, are unchecked.", "properties": {"threshold shift": {"bar": "missed, with differences between layers 0.32 V off, where 0.25 was allowed and predicting no change gives 0.44, and two of three measured positive shifts not reproduced", "least_change_taken_as_resolved": "0.75 V"}}}, "limits": "There is no silicon channel, gate metal or fixed charge, and the layer was put at the interface by hand. The potentials have no explicit long-range electrostatics. PET-MAD's energies favour large dipoles more than r²SCAN's do, so it probably exaggerates differences between layers. The slab's free faces can set its gap. The melt's height is fixed by an assumed volume for each oxide, which the added thickness mostly repeats.", "zero_of_the_shifts": "The blank only adds HfO₂ to HfO₂, which should shift nothing, yet its vacuum step lies 0.26 ± 0.05 V from that of the stack with no layer, for an unknown cause. So the zero of these shifts is unsure by about that much, and those from the blank were mostly more negative than the measured ones.", "cells": 128, "threshold_shift_V": {"mean": -0.516, "standard_error": 0.071}, "added_thickness_angstrom": {"mean": 3.154, "standard_error": 0.026}, "slab_gap_r2SCAN_plus_HSE06_opening_eV": {"mean": 4.133, "standard_error": 0.052}, "energy_per_cation_from_crystalline_oxide_eV": {"mean": -0.423, "standard_error": 0.034}, "single_cells_shifts_V": [-0.3, 1.37, -1.64, -0.85, -1.57, -0.2, -0.92, -2.13, -1.07, -0.51, -0.64, -0.25, -0.38, -1.19, -1.26, -0.51, -1.99, -0.94, -0.47, -0.66, -0.19, -0.22, -0.18, 0.46, -1.05, 0.21, -1.25, 0.03, 0.65, -0.8, 0.18, -1.67, -1.24, -0.71, 0.03, -0.64, -2.36, 0.18, -0.5, -0.56, -0.96, -0.74, 1.38, -0.98, -0.96, -1.04, 0.72, -1.11, 0.14, -0.61, -0.44, 0.25, 0.33, -0.66, 0.87, -0.06, 0.74, 0.56, -0.33, -2.46, -0.98, -1.02, 0.56, -1.19, -0.53, -1.15, 0.14, -1.99, -0.1, 0.46, -0.28, 0.64, 0.59, -0.8, 0.18, -1.33, -0.43, -1.0, -1.97, -0.45, -0.79, 0.05, -0.67, -1.18, -0.33, -0.32, 0.61, 0.36, -0.84, -0.2, -0.66, 0.43, 0.39, -1.46, -0.2, -1.12, 0.13, -0.29, -0.48, -1.46, -1.28, 0.36, -0.2, -0.69, 0.58, -0.2, -2.49, -0.84, 0.72, -0.69, -0.04, -1.44, -1.34, -0.73, -0.24, 0.3, 0.14, 0.13, -0.64, -1.05, -1.93, -0.17, -0.21, -2.32, -2.03, 0.36, 0.11, -0.38], "report": "Means over 128 cells, each ± its standard error. Learned potentials melted, quenched and relaxed them, and r²SCAN relaxed their middles further.\nThreshold shift from the blank: −0.52 ± 0.07 V. Single cells scatter by 0.80 V, with quartiles of −1.03, −0.49 and +0.12 V.\nThat is a dipole of −0.19 ± 0.03 D for each added cation, counted positive where the hafnia's side is positive.\nFrom the stack with no layer, the shift would be −0.25 ± 0.08 V. The check against measurements didn't settle which zero is better.\nFormal ionic charges on the same atoms, with no electronic screening, would give −1.12 ± 0.34 V from the blank.\nIn 4 of the cells, HSE06 at fixed atoms moves the shift by −0.02 ± 0.04 V. That isn't included.\nNo measured shift was compared for Nb.\nMeasured with Sr alone, in other stacks: the most negative of five caps of unknown dose (Kirsch et al., Applied Physics Letters, 2008), whose shifts were 0.25 to 0.6 V in size (Sivasubramani et al., VLSI Symposium 2007).\nNb: effective coordination number 4.6, with Nb–O bonds of 1.92 Å. Of its oxygens, 24% also bind Si and 54% Hf. Its depths have a standard deviation of 1.8 Å.\nSr: effective coordination number 5.3, with Sr–O bonds of 2.54 Å. Of its oxygens, 36% also bind Si and 41% Hf. Its depths have a standard deviation of 1.8 Å.\nAgainst the stack with no layer, Si–O–Si bridges change by −0.2 ± 0.2 a cell, and oxygens on just one Si by +0.6 ± 0.4. Against the blank, whose HfO₂ itself opens about two bridges, they change by +1.8 ± 0.2 and −3.5 ± 0.4.\nThickness added to the stack with no layer: +3.15 ± 0.03 Å. The melt was held 3.04 Å taller, by an assumed 41.9 Å³ for each added cation with its oxygen, so this thickness mostly repeats an input.\nGap of the whole slab: 4.13 ± 0.05 eV, against 5.09 in the blank. It is r²SCAN's mean of 3.05 eV, plus the 1.09 eV that HSE06 adds in 4 of the cells.\nIn r²SCAN the highest filled state lies 95% on O, with 35% in the two unmelted outer layers. In r²SCAN the lowest empty state lies 63% on Nb, 32% on O, with 1% in the two unmelted outer layers. A state's shares are as our DFT code divides it among the atoms, and another division would give other shares.\nEnergy to take in a cation from Nb₂O₅ (space group 15, relaxed in r²SCAN in VASP) and SrO (space group 225, relaxed in r²SCAN in VASP): −0.42 ± 0.03 eV. It includes what the fast quench leaves in the glass.\nr²SCAN's root mean square force on the melted atoms was 0.21 eV/Å before it relaxed them. The largest force left in a cell has a median of 0.10 eV/Å, and is at most 1.24.", "run_times": ["melt and quench of 2 cells with the learned potential PET-MAD, 64 runs (169 atoms): 2,205 to 4,944 s each on 4 vCPUs (AMD EPYC, Intel Xeon).", "r²SCAN relaxation in our DFT code, 128 runs (169 atoms): 111 to 1,099 s each on 16 vCPUs (AMD EPYC, Intel Xeon).", "HSE06 single point in our DFT code, 4 runs (169 atoms): 455 to 618 s each on 16 vCPUs (AMD EPYC)."]}